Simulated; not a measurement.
{"formula": "BaPtGe", "space_group": "Pnma", "property": "Bader charges", "method": {"name": "r²SCAN, with Bader's analysis of the density", "program": "our DFT code", "known_error": "In our tests on over 100 crystals, our DFT code's and VASP's mean charges of an element differed by 0.01 e in the median, and by about 0.3 e at most, in perchlorates, where our DFT code's match a calculation with all the electrons."}, "notes": ["A Bader charge is not an oxidation state: in a salt it's usually smaller, and in an alloy it also counts how the atoms share the space.", "Our own script averages the atoms' charges, and gives any maximum of the density on a bond between two like atoms of a non-metal or metalloid to those atoms.", "Electrons between the atoms, as in an electride, count as an atom's unless the density has a maximum there.", "The values leave out spin–orbit coupling."], "caution": "The crystal's structure or ground state is in some doubt; see the notes after the results.", "structure": {"cell": {"a": 6.264, "b": 4.42, "c": 11.883}, "sites": [["Ba", "4c", 0.1274, 0.25, 0.144], ["Pt", "4c", 0.1206, 0.25, 0.4566], ["Ge", "4c", 0.3697, 0.25, 0.8712]], "relaxed_in": "r²SCAN", "starting_structure": "a guess, made by putting other elements into another crystal's structure, and relaxing or resizing it with learned potentials"}, "values": {"mean_charges_e": {"Ba": 1.32, "Pt": -1.09, "Ge": -0.23}, "mean_basin_volumes_Å3": {"Ba": 28.3, "Pt": 27.1, "Ge": 26.8}}, "ground_state": {"method": "r²SCAN", "program": "our DFT code", "energy_above_hull_meV_per_atom": 114, "magnetic_order": "none"}, "notes_on_the_results": {"notes": ["The remaining notes are on the crystal's structure and ground state.", "The crystal lies 114 meV per atom above another structure of this formula, a measured one (COD 1527354) in space group P2_13."]}, "run_times": {"this_property": ["Our DFT code, r²SCAN single point with Bader charges (12 atoms, 288 k-points): 22 s on 16 vCPUs (Intel Xeon)."]}}